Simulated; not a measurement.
{"formula": "In7AlP8", "space_group": "F-43m", "property": "point defect", "of": {"defect": "Sn on In's site", "site": ["In", "4a", 0, 0, 0]}, "method": {"name": "DD-RSH-CAM supercell at one k-point, with the atoms held where r²SCAN+rVV10 left them after a search in PBEsol, and corrected for its size", "program": "VASP 6.6.1, with our DFT code for the band gap and the permittivities, and pydefect 0.10.1 for the correction", "known_error": "Seventeen donors' levels were 0.19 eV from measured ones on average, but the six deeper than 0.1 eV were 0.4 off and the worst 1.7."}, "notes": ["A DX centre isn't ruled out, since the search has missed that deep state of charge −1 in other such donors. Only the nearest neighbours are listed, so longer bonds may be left out.", "A shallow level's depth isn't the hybrid's own, since the model takes its mass and permittivity from the study in r²SCAN.", "The remaining notes are on the crystal's structure and ground state.", "The gap in r²SCAN+rVV10 is typically 20 to 30% too narrow, by our tests."], "caution": "Some of these results are doubtful; see the notes after them.", "values": {"host_band_gap_eV": 1.75, "stable_charges": [1, 0], "transition_levels": [{"charges": "+1/0", "above_valence_band_eV": 1.73, "below_conduction_band_eV": 0.01, "kind": "shallow donor"}]}, "structure": {"cell": {"a": 11.663}, "sites": [["In", "4a", 0, 0, 0], ["In", "24g", 0.0006, 0.25, 0.25], ["Al", "4b", 0.5, 0.5, 0.5], ["P", "16e", 0.3806, 0.3806, 0.3806], ["P", "16e", 0.875, 0.875, 0.875]], "relaxed_in": "r²SCAN+rVV10", "starting_structure": "an ordered model of a disordered alloy, made by putting other elements into a structure from the Materials Project or the Crystallography Open Database and relaxing it with the learned potential PET-OMat"}, "ground_state": {"method": "r²SCAN+rVV10", "program": "our DFT code", "energy_above_hull_meV_per_atom": 9, "magnetic_order": "none"}, "notes_on_the_results": {"notes": ["Charges from +1 to −1 were calculated, in a supercell of 64 atoms whose images lie 11.7 Å apart. There, at one mean-value k-point, away from Γ, VASP relaxed ten defect structures with PBEsol, and then, with r²SCAN+rVV10, the best at each charge that the defect held. A relaxation stops, often at its first step in the second functional, once it is predicted to gain under 4 meV more in the first or 8 meV in the second, and that gain is counted. One that runs out of steps may have up to 50 meV left. The size correction (after Kumagai and Oba) uses a static permittivity of 12.0. Of two sites it is on the one that is lowest at a charge of +1, by 0.10 eV in PBEsol. Its other charges were started only there, and on another site its levels may differ.", "VASP then ran DD-RSH-CAM on two of the defect's structures and on the perfect cell, with the atoms held. Those are the states that were stable in r²SCAN or might become so, and the hybrid hasn't tested any other charge. The valence-band top is the perfect cell's highest level, moved by r²SCAN's step from its k-point to the true top, and the gap of 1.7 eV is DD-RSH-CAM's by our DFT code. DD-RSH-CAM's share of exact exchange falls from 100% at short range to 11% at long range, which is the inverse of the crystal's electronic permittivity, and is half way between at 0.4 Å.", "As the Fermi level rises through the gap, the defect's charge goes from +1 to 0. (+1/0) is shallow: no deeper state of its electron was found, and a hydrogen-like model with a calculated band mass of 0.12 free-electron masses binds it by roughly 0.012 eV. No negative state was found to be stable in the gap.", "Counting from the valence-band top, the study from r²SCAN+rVV10's energies, in HSE06's gap of 1.7 eV, has (+1/0) shallow, about 0.012 eV from the conduction-band bottom by a hydrogen-like model.", "At a charge of +1, it has 4 P at 2.51 Å, where In had 4 P at 2.52 Å."]}, "run_times": {"this_property": ["Our DFT code, r²SCAN DFPT permittivity and Born charges with their ground state (16 atoms, 4×4×4 k-mesh, 4×4×4 k-mesh for the density and further k-points of its own for the field's response): 43 s on 16 vCPUs (AMD EPYC).", "Our DFT code, RPA@r²SCAN dielectric matrix at one q-point with its ground state (16 atoms, 1 k-point, 1,654 empty bands, 150 eV screening cutoff): 37 s on 16 vCPUs (AMD EPYC).", "Our DFT code, DD-RSH-CAM single point (16 atoms, 4×4×4 k-mesh): 54 s on 16 vCPUs (AMD EPYC).", "Our DFT code, r²SCAN single point, 2 runs (16 atoms): 6 s (3×3×3 k-mesh) and 10 s (5×5×5 k-mesh) on 4 vCPUs (AMD EPYC).", "Our DFT code, r²SCAN single point with band energies, 3 runs (16 atoms): from 11 s (3×3×3 k-mesh, bands at 2 k-points) to 17 s (4×4×4 k-mesh, bands at 4 k-points) on 4 vCPUs (AMD EPYC), summing to 42 s.", "Our DFT code, HSE06 single point (16 atoms, 4×4×4 k-mesh): 47 s on 16 vCPUs (AMD EPYC).", "Our DFT code, r²SCAN DFPT Γ-point phonons, permittivity and Born charges with their ground state (16 atoms, 4×4×4 k-mesh, 4×4×4 k-mesh for the density and further k-points of its own for the field's response): 74 s on 16 vCPUs (AMD EPYC).", "pydefect, finite-size charge corrections, 10 runs: 2 to 3 s each on 4 vCPUs, summing to 23 s.", "Its runs, timed or not, include those on the perfect crystal, and the semilocal search for the defect's structures."]}}